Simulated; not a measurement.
{"formula": "CaNi2O4", "space_group": "P2/c", "property": "infrared spectrum", "method": {"name": "r²SCAN+U (U = 2.4 eV on Ni), from the harmonic vibrations at Γ and the Born charges, with those charges from Berry phases, and with the electronic permittivity in HSE06", "program": "dft", "known_error": "In our tests of r²SCAN on 200 measured infrared and Raman lines of 41 crystals, half of the frequencies were within 1.6% and nine in ten within 7%, soft ones worst, but no intensity was compared with a measurement; none of those tests was on a magnet."}, "notes": ["In our tests HSE06's electronic permittivity was 5% below the measured one in MnO, and 7 to 25% below PBEsol+U's in four oxides.", "By symmetry, the optical modes are 17Ag + 19Bg, seen in Raman spectra alone; and 22Au + 23Bu, seen in infrared spectra alone.", "Only a few kinds of bond are examined in naming a mode's motion, so it may also stretch others.", "The lines are at their harmonic, transverse frequencies. Stability away from Γ wasn't calculated. Intensities are areas, averaged over directions and for a mole of the formula as it's written. A relative one has the largest as 100, and is null where symmetry forbids the line. Brackets give the direction of the field that is absorbed. Only the main shares of the kinetic energy are given.", "The remaining notes are on the crystal's structure and ground state.", "In our tests on oxides, the gap in r²SCAN with a U missed measured ones by 0.5 eV on average, and was about as often too wide as too narrow.", "r²SCAN+U can choose the wrong magnetic order, or give one to a crystal that really has none."], "caution": "Some of these results are doubtful; see the notes after them.", "values": {"infrared_active_lines": 45, "strongest_line_cm-1": 535, "its_intensity_km_per_mol": 427, "total_intensity_km_per_mol": 3547, "highest_polar_longitudinal_frequency_cm-1": 686, "lines": [{"frequency_cm-1": 58, "symmetry": "Au (∥ b)", "relative_intensity": 0, "raman_active": false, "kinetic_energy": "Ni 66%, O 32%"}, {"frequency_cm-1": 74, "symmetry": "Bu (⊥ b)", "relative_intensity": 0, "raman_active": false, "kinetic_energy": "Ni 67%, O 32%"}, {"frequency_cm-1": 126, "symmetry": "Bg", "relative_intensity": null, "raman_active": true, "kinetic_energy": "Ca 90%"}, {"frequency_cm-1": 129, "symmetry": "Ag", "relative_intensity": null, "raman_active": true, "kinetic_energy": "Ca 70%, O 22%"}, {"frequency_cm-1": 149, "symmetry": "Bu (⊥ b)", "relative_intensity": 11, "raman_active": false, "kinetic_energy": "Ca 75%, Ni 19%"}, {"frequency_cm-1": 164, "symmetry": "Au (∥ b)", "relative_intensity": 0, "raman_active": false, "kinetic_energy": "Ni 67%, O 25%"}, {"frequency_cm-1": 181, "symmetry": "Au (∥ b)", "relative_intensity": 8, "raman_active": false, "kinetic_energy": "Ca 75%, Ni 19%"}, {"frequency_cm-1": 187, "symmetry": "Bg", "relative_intensity": null, "raman_active": true, "kinetic_energy": "Ni 48%, O 26%, Ca 26%"}, {"frequency_cm-1": 193, "symmetry": "Bu (⊥ b)", "relative_intensity": 0, "raman_active": false, "kinetic_energy": "Ca 43%, Ni 40%, O 16%"}, {"frequency_cm-1": 201, "symmetry": "Au (∥ b)", "relative_intensity": 3, "raman_active": false, "kinetic_energy": "Ca 72%, Ni 22%"}, {"frequency_cm-1": 203, "symmetry": "Ag", "relative_intensity": null, "raman_active": true, "kinetic_energy": "Ca 88%"}, {"frequency_cm-1": 219, "symmetry": "Ag", "relative_intensity": null, "raman_active": true, "kinetic_energy": "Ni 55%, O 30%, Ca 15%"}, {"frequency_cm-1": 220, "symmetry": "Au (∥ b)", "relative_intensity": 0, "raman_active": false, "kinetic_energy": "Ni 70%, O 25%"}, {"frequency_cm-1": 221, "symmetry": "Bg", "relative_intensity": null, "raman_active": true, "kinetic_energy": "O 50%, Ni 35%"}, {"frequency_cm-1": 224, "symmetry": "Bg", "relative_intensity": null, "raman_active": true, "kinetic_energy": "Ca 92%"}, {"frequency_cm-1": 230, "symmetry": "Bu (⊥ b)", "relative_intensity": 6, "raman_active": false, "kinetic_energy": "Ca 58%, Ni 33%"}, {"frequency_cm-1": 246, "symmetry": "Bu (⊥ b)", "relative_intensity": 11, "raman_active": false, "kinetic_energy": "Ni 68%, Ca 19%"}, {"frequency_cm-1": 248, "symmetry": "Au (∥ b)", "relative_intensity": 6, "raman_active": false, "kinetic_energy": "Ni 83%, O 16%"}, {"frequency_cm-1": 248, "symmetry": "Ag", "relative_intensity": null, "raman_active": true, "kinetic_energy": "Ni 61%, O 26%"}, {"frequency_cm-1": 251, "symmetry": "Bu (⊥ b)", "relative_intensity": 3, "raman_active": false, "kinetic_energy": "Ni 65%, Ca 26%"}, {"frequency_cm-1": 260, "symmetry": "Bu (⊥ b)", "relative_intensity": 10, "raman_active": false, "kinetic_energy": "Ni 66%, Ca 24%"}, {"frequency_cm-1": 267, "symmetry": "Au (∥ b)", "relative_intensity": 0, "raman_active": false, "kinetic_energy": "Ni 78%"}, {"frequency_cm-1": 268, "symmetry": "Bg", "relative_intensity": null, "raman_active": true, "kinetic_energy": "O 57%, Ni 23%, Ca 20%"}, {"frequency_cm-1": 269, "symmetry": "Bg", "relative_intensity": null, "raman_active": true, "kinetic_energy": "Ni 49%, O 34%, Ca 17%"}, {"frequency_cm-1": 275, "symmetry": "Bu (⊥ b)", "relative_intensity": 2, "raman_active": false, "kinetic_energy": "Ni 57%, O 23%, Ca 20%"}, {"frequency_cm-1": 275, "symmetry": "Au (∥ b)", "relative_intensity": 2, "raman_active": false, "kinetic_energy": "Ni 77%, O 23%"}, {"frequency_cm-1": 276, "symmetry": "Ag", "relative_intensity": null, "raman_active": true, "kinetic_energy": "O 62%, Ni 35%"}, {"frequency_cm-1": 287, "symmetry": "Ag", "relative_intensity": null, "raman_active": true, "kinetic_energy": "O 53%, Ni 43%"}, {"frequency_cm-1": 288, "symmetry": "Bg", "relative_intensity": null, "raman_active": true, "kinetic_energy": "Ni 45%, Ca 34%, O 21%"}, {"frequency_cm-1": 306, "symmetry": "Au (∥ b)", "relative_intensity": 0, "raman_active": false, "kinetic_energy": "Ni 73%, O 26%"}, {"frequency_cm-1": 314, "symmetry": "Bu (⊥ b)", "relative_intensity": 98, "raman_active": false, "kinetic_energy": "Ca 62%, Ni 23%, O 15%"}, {"frequency_cm-1": 319, "symmetry": "Bu (⊥ b)", "relative_intensity": 4, "raman_active": false, "kinetic_energy": "Ni 56%, O 24%, Ca 21%"}, {"frequency_cm-1": 322, "symmetry": "Bg", "relative_intensity": null, "raman_active": true, "kinetic_energy": "Ca 70%, O 25%"}, {"frequency_cm-1": 346, "symmetry": "Ag", "relative_intensity": null, "raman_active": true, "kinetic_energy": "O 92%", "motion": "stretches Ni–O"}, {"frequency_cm-1": 357, "symmetry": "Bg", "relative_intensity": null, "raman_active": true, "kinetic_energy": "O 85%"}, {"frequency_cm-1": 371, "symmetry": "Bu (⊥ b)", "relative_intensity": 41, "raman_active": false, "kinetic_energy": "O 73%, Ni 25%"}, {"frequency_cm-1": 374, "symmetry": "Au (∥ b)", "relative_intensity": 1, "raman_active": false, "kinetic_energy": "O 76%, Ni 23%"}, {"frequency_cm-1": 383, "symmetry": "Ag", "relative_intensity": null, "raman_active": true, "kinetic_energy": "O 84%, Ni 16%", "motion": "stretches Ni–O"}, {"frequency_cm-1": 384, "symmetry": "Bg", "relative_intensity": null, "raman_active": true, "kinetic_energy": "O 81%"}, {"frequency_cm-1": 388, "symmetry": "Au (∥ b)", "relative_intensity": 2, "raman_active": false, "kinetic_energy": "O 67%, Ni 32%"}, {"frequency_cm-1": 389, "symmetry": "Au (∥ b)", "relative_intensity": 11, "raman_active": false, "kinetic_energy": "O 71%, Ni 28%"}, {"frequency_cm-1": 391, "symmetry": "Bu (⊥ b)", "relative_intensity": 7, "raman_active": false, "kinetic_energy": "O 73%, Ni 23%"}, {"frequency_cm-1": 396, "symmetry": "Bu (⊥ b)", "relative_intensity": 18, "raman_active": false, "kinetic_energy": "Ni 52%, O 46%"}, {"frequency_cm-1": 398, "symmetry": "Bu (⊥ b)", "relative_intensity": 5, "raman_active": false, "kinetic_energy": "O 76%, Ni 22%", "motion": "stretches Ni–O"}, {"frequency_cm-1": 399, "symmetry": "Ag", "relative_intensity": null, "raman_active": true, "kinetic_energy": "O 91%"}, {"frequency_cm-1": 399, "symmetry": "Au (∥ b)", "relative_intensity": 9, "raman_active": false, "kinetic_energy": "O 60%, Ni 40%", "motion": "stretches Ni–O"}, {"frequency_cm-1": 405, "symmetry": "Bg", "relative_intensity": null, "raman_active": true, "kinetic_energy": "O 88%"}, {"frequency_cm-1": 427, "symmetry": "Bg", "relative_intensity": null, "raman_active": true, "kinetic_energy": "O 96%"}, {"frequency_cm-1": 433, "symmetry": "Ag", "relative_intensity": null, "raman_active": true, "kinetic_energy": "O 97%"}, {"frequency_cm-1": 437, "symmetry": "Bg", "relative_intensity": null, "raman_active": true, "kinetic_energy": "O 96%", "motion": "stretches Ni–O"}, {"frequency_cm-1": 439, "symmetry": "Ag", "relative_intensity": null, "raman_active": true, "kinetic_energy": "O 95%", "motion": "stretches Ni–O"}, {"frequency_cm-1": 443, "symmetry": "Bu (⊥ b)", "relative_intensity": 50, "raman_active": false, "kinetic_energy": "O 76%, Ni 23%", "motion": "stretches Ni–O"}, {"frequency_cm-1": 446, "symmetry": "Au (∥ b)", "relative_intensity": 0, "raman_active": false, "kinetic_energy": "O 74%, Ni 26%", "motion": "stretches Ni–O"}, {"frequency_cm-1": 465, "symmetry": "Bg", "relative_intensity": null, "raman_active": true, "kinetic_energy": "O 92%", "motion": "stretches Ni–O"}, {"frequency_cm-1": 469, "symmetry": "Ag", "relative_intensity": null, "raman_active": true, "kinetic_energy": "O 92%", "motion": "stretches Ni–O"}, {"frequency_cm-1": 473, "symmetry": "Bu (⊥ b)", "relative_intensity": 14, "raman_active": false, "kinetic_energy": "O 87%", "motion": "stretches Ni–O"}, {"frequency_cm-1": 487, "symmetry": "Au (∥ b)", "relative_intensity": 3, "raman_active": false, "kinetic_energy": "O 88%", "motion": "stretches Ni–O"}, {"frequency_cm-1": 514, "symmetry": "Bu (⊥ b)", "relative_intensity": 21, "raman_active": false, "kinetic_energy": "O 83%, Ni 17%", "motion": "stretches Ni–O"}, {"frequency_cm-1": 516, "symmetry": "Au (∥ b)", "relative_intensity": 33, "raman_active": false, "kinetic_energy": "O 86%", "motion": "stretches Ni–O"}, {"frequency_cm-1": 528, "symmetry": "Ag", "relative_intensity": null, "raman_active": true, "kinetic_energy": "O 88%", "motion": "stretches Ni–O"}, {"frequency_cm-1": 529, "symmetry": "Bg", "relative_intensity": null, "raman_active": true, "kinetic_energy": "O 93%", "motion": "stretches Ni–O"}, {"frequency_cm-1": 534, "symmetry": "Bu (⊥ b)", "relative_intensity": 5, "raman_active": false, "kinetic_energy": "O 73%, Ni 26%", "motion": "stretches Ni–O"}, {"frequency_cm-1": 535, "symmetry": "Au (∥ b)", "relative_intensity": 100, "raman_active": false, "kinetic_energy": "O 76%, Ni 24%", "motion": "stretches Ni–O"}, {"frequency_cm-1": 540, "symmetry": "Bu (⊥ b)", "relative_intensity": 30, "raman_active": false, "kinetic_energy": "O 88%", "motion": "stretches Ni–O"}, {"frequency_cm-1": 546, "symmetry": "Au (∥ b)", "relative_intensity": 5, "raman_active": false, "kinetic_energy": "O 89%", "motion": "stretches Ni–O"}, {"frequency_cm-1": 546, "symmetry": "Ag", "relative_intensity": null, "raman_active": true, "kinetic_energy": "O 88%", "motion": "stretches Ni–O"}, {"frequency_cm-1": 550, "symmetry": "Bg", "relative_intensity": null, "raman_active": true, "kinetic_energy": "O 78%, Ni 21%", "motion": "stretches Ni–O"}, {"frequency_cm-1": 553, "symmetry": "Bu (⊥ b)", "relative_intensity": 72, "raman_active": false, "kinetic_energy": "O 76%, Ni 23%", "motion": "stretches Ni–O"}, {"frequency_cm-1": 562, "symmetry": "Ag", "relative_intensity": null, "raman_active": true, "kinetic_energy": "O 91%", "motion": "stretches Ni–O"}, {"frequency_cm-1": 563, "symmetry": "Bg", "relative_intensity": null, "raman_active": true, "kinetic_energy": "O 88%", "motion": "stretches Ni–O"}, {"frequency_cm-1": 568, "symmetry": "Au (∥ b)", "relative_intensity": 2, "raman_active": false, "kinetic_energy": "O 79%, Ni 21%", "motion": "stretches Ni–O"}, {"frequency_cm-1": 573, "symmetry": "Bu (⊥ b)", "relative_intensity": 14, "raman_active": false, "kinetic_energy": "O 76%, Ni 23%", "motion": "stretches Ni–O"}, {"frequency_cm-1": 588, "symmetry": "Au (∥ b)", "relative_intensity": 25, "raman_active": false, "kinetic_energy": "O 79%, Ni 21%", "motion": "stretches Ni–O"}, {"frequency_cm-1": 592, "symmetry": "Bg", "relative_intensity": null, "raman_active": true, "kinetic_energy": "O 95%", "motion": "stretches Ni–O"}, {"frequency_cm-1": 602, "symmetry": "Ag", "relative_intensity": null, "raman_active": true, "kinetic_energy": "O 97%", "motion": "stretches Ni–O"}, {"frequency_cm-1": 606, "symmetry": "Bu (⊥ b)", "relative_intensity": 55, "raman_active": false, "kinetic_energy": "O 77%, Ni 22%", "motion": "stretches Ni–O"}, {"frequency_cm-1": 616, "symmetry": "Au (∥ b)", "relative_intensity": 86, "raman_active": false, "kinetic_energy": "O 82%, Ni 18%", "motion": "stretches Ni–O"}, {"frequency_cm-1": 619, "symmetry": "Ag", "relative_intensity": null, "raman_active": true, "kinetic_energy": "O 86%", "motion": "stretches Ni–O"}, {"frequency_cm-1": 626, "symmetry": "Bg", "relative_intensity": null, "raman_active": true, "kinetic_energy": "O 82%", "motion": "stretches Ni–O"}, {"frequency_cm-1": 631, "symmetry": "Bu (⊥ b)", "relative_intensity": 47, "raman_active": false, "kinetic_energy": "O 79%, Ni 21%", "motion": "stretches Ni–O"}, {"frequency_cm-1": 667, "symmetry": "Au (∥ b)", "relative_intensity": 7, "raman_active": false, "kinetic_energy": "O 76%, Ni 24%", "motion": "stretches Ni–O"}]}, "structure": {"cell": {"a": 5.842, "b": 4.942, "c": 11.935, "beta": 114.83}, "sites": [["Ca", "2e", 0, 0.1369, 0.25], ["Ca", "2f", 0.5, 0.5272, 0.25], ["Ni", "2a", 0, 0, 0], ["Ni", "2d", 0.5, 0, 0], ["Ni", "4g", 0.2418, 0.4961, 0.9916], ["O", "4g", 0.116, 0.3224, 0.0986], ["O", "4g", 0.1959, 0.1733, 0.9038], ["O", "4g", 0.3029, 0.1838, 0.586], ["O", "4g", 0.3862, 0.328, 0.3969]], "relaxed_in": "r²SCAN+U (U = 2.4 eV on Ni)", "starting_structure": "a calculated one from the Materials Project"}, "ground_state": {"method": "r²SCAN+U", "program": "dft", "energy_above_hull_meV_per_atom": 7, "magnetic_order": "ferrimagnetic", "kind_of_order_is_decided_in_this_method": false}, "notes_on_the_results": {"notes": ["The second strongest line, at 314 cm⁻¹, is 98% as strong as the strongest, so a small error could make them change places.", "The Born charges, as means over directions and each element's atoms, are 2.68 for Ca, 2.18 for Ni and −1.76 for O. A line's dipole needn't follow from the mean Born charges, since their principal values run from 1.95 to 3.98 for Ca, from 0.77 to 3.35 for Ni and from −2.49 to −1.12 for O.", "The remaining notes are on the crystal's structure and ground state.", "The magnetic order is undecided, since the lowest states are too close to rank with confidence."]}, "run_times": {"this_property": ["r²SCAN+U finite-difference Γ-point phonons with their ground state (28 atoms, 128 k-points, spin-polarised): 91 min on 16 vCPUs (AMD EPYC).", "r²SCAN+U single point with Berry-phase polarisation, 43 runs (28 atoms, 224 k-points, spin-polarised): 4.5 to 13 min each on 16 vCPUs (AMD EPYC), summing to 6.8 h.", "HSE06 single point (28 atoms, 24 k-points, spin-polarised): 8.2 min on 16 vCPUs (AMD EPYC).", "HSE06 DFPT permittivity and Born charges with their ground state (28 atoms, 24 k-points, spin-polarised): 65 min on 32 vCPUs (AMD EPYC).", "Together these used 170 vCPU-hours."]}}